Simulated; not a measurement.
{"material": "Zr₃Ga₂ on Si(110)", "family": "metallic compounds on silicon and germanium", "design": {"semiconductor": "Si", "face": "(110)", "contact": "Zr3Ga2"}, "name": "Zr₃Ga₂ on Si(110)", "semiconductor": "Si", "semiconductor_face": "(110)", "contact": "Zr3Ga2", "contact_structure": "relaxed from COD 1522710", "contact_space_group": "P4/mbm", "spin": "none, so any magnetic order is left out", "terminating_element": null, "segregated_element": null, "method": "Periodic cells of alternating semiconductor and contact, each with two interfaces and its own orientation of the contact, which takes the strain. The learned potential PET-MAD chose each cell's endings and arrangement. Our DFT code then relaxed all but the semiconductor's middle in r²SCAN (PAW, 480 eV). A barrier joins r²SCAN's Fermi level to the bulk's HSE06 band edges through the electrostatic potential in that middle, with spin–orbit coupling in the valence edge. It and the interface energy are means of the cell's two interfaces. The interface energy is against the bulk semiconductor and the strained contact, whose strain energy is the learned potential's, at the chemical potentials given, which are in the middle of any range that is left free, and against the pure element for any added atoms. That with no reservoir has each cell at the potentials that favour it least, of those that the two crystals allow. A relaxation has settled once its forces are under 0.12 eV/Å and the next step promises under 0.03 eV, or once they are under 0.35 eV/Å and two steps have gained under 0.03 eV.", "check_against_measurements": {"summary": "This method failed its comparison with measurements on such contacts. Against published barriers of 12 compound contacts on Si and Ge, half of them sputtered nitrides and most with one reading, it was 0.30 eV off (root mean square). The difference between two contacts was 0.36 eV off, which is worse than the 0.26 eV of predicting none, and had the right sign in only 7 of 18 pairs that differ by 0.2 eV or more. Three of the nitrides, including the worst miss, had an amorphous layer at the interface, which the calculation lacks, but it fails without them too. SiGe and interface energies are unchecked. So these values are this method's, and aren't known to be a real contact's.", "properties": {}}, "notes": ["every interface is clean and at 0 K; the search lets the outer 3 to 4 Å of each crystal mix, which for a reactive metal can take up most or all of the contact, as that may be only 11 Å thick", "the search is short and can miss the lowest arrangement, and the barriers have no image lowering or band bending", "the k-mesh is shifted to leave out the zone's centre, so states at a band's very edge aren't sampled; a negative barrier means that the Fermi level lies in the band, and its size is rough", "VASP supplied the band edges' small steps from the k-mesh to the true extrema, and the spin–orbit shift"], "caution": "Some of these results are doubtful; see the notes after them.", "electron_barrier_eV": 0.33, "hole_barrier_eV": 0.79, "hse06_band_gap_eV": 1.12, "interface_energy_J_per_m2": 0.35, "interface_energy_with_no_reservoir_J_per_m2": 0.75, "values_are": "means over the cells", "cells_without_a_result": 0, "barrier_standard_error_eV": 0.14, "barrier_standard_error_is": "from the difference between a cell's two interfaces", "chemical_potentials_against_the_elements_eV": {"Si": 0.0, "Zr": -0.52, "Ga": -0.78}, "cells": [{"contact_face": "(110)", "contact_strains_percent": [4.9, 3.8], "area_angstrom2": 83.7, "formula": "Ga16Si102Zr33", "electron_barrier_eV": 0.33, "hole_barrier_eV": 0.78, "interface_energy_J_per_m2": 0.23, "rough_electron_barriers_at_the_semiconductors_upper_and_lower_faces_from_the_field_in_its_middle_eV": [0.52, 0.15], "depth_of_the_deepest_atom_whose_bonding_differs_from_the_bulks_angstrom": 3.8, "k_mesh": [4, 4, 1], "largest_force_eV_per_angstrom": 0.059, "relaxation_settled": true, "thickest_mixed_layer_angstrom": 2.8, "contact_atoms": 49, "contact_atoms_over_3.6_angstrom_from_the_semiconductors": 26, "structure_from_the_learned_potential": {"lattice_angstrom": [[7.693, 0.0, 0.0], [0.0, 10.879, 0.0], [-3.811, 1.244, 35.689]], "species": ["Zr", "Zr", "Ga", "Ga", "Ga", "Zr", "Ga", "Zr", "Ga", "Ga", "Zr", "Zr", "Si", "Si", "Zr", "Zr", "Zr", "Zr", "Zr", "Si", "Si", "Si", "Si", "Si", "Zr", "Si", "Si", "Si", "Si", "Si", "Si", "Si", "Si", "Si", "Si", "Si", "Si", "Si", "Si", "Si", "Si", "Si", "Si", "Si", "Si", "Si", "Si", "Si", "Si", "Si", "Si", "Si", "Si", "Si", "Si", "Si", "Si", "Si", "Si", "Si", "Si", "Si", "Si", "Si", "Si", "Si", "Si", "Si", "Si", "Si", "Si", "Si", "Si", "Si", "Si", "Si", "Si", "Si", "Si", "Si", "Si", "Si", "Si", "Si", "Si", "Si", "Si", "Si", "Si", "Si", "Si", "Si", "Si", "Si", "Si", "Si", "Si", "Si", "Si", "Si", "Si", "Si", "Si", "Si", "Si", "Zr", "Si", "Si", "Si", "Si", "Si", "Si", "Si", "Si", "Si", "Si", "Si", "Si", "Si", "Si", "Si", "Zr", "Zr", "Zr", "Zr", "Zr", "Zr", "Zr", "Zr", "Ga", "Ga", "Ga", "Ga", "Zr", "Zr", "Zr", "Zr", "Ga", "Ga", "Ga", "Ga", "Zr", "Zr", "Zr", "Zr", "Zr", "Zr", "Zr", "Zr", "Ga", "Ga"], "cartesian_positions_angstrom": [[1.909, 6.185, -15.342], [1.876, 2.326, -15.272], [7.671, 0.222, -15.175], [3.814, 0.232, -15.157], [7.635, 8.249, -15.147], [5.752, 6.092, -15.103], [3.872, 8.281, -15.128], [5.739, 2.338, -15.066], [3.767, 4.27, -13.966], [0.042, 4.218, -13.93], [1.864, 9.658, -13.601], [5.809, 9.691, -13.464], [1.924, 6.071, -12.718], [5.46, 1.252, -12.429], [3.024, 1.761, -12.427], [4.31, 7.0, -12.35], [7.228, 6.9, -12.305], [0.243, 1.457, -12.338], [5.774, 3.886, -11.911], [3.689, 9.845, -11.711], [0.171, 9.578, -11.608], [0.825, 4.086, -11.467], [3.179, 4.412, -11.451], [1.982, 8.045, -11.322], [5.756, 9.342, -10.103], [5.79, 6.616, -9.848], [5.847, 1.53, -9.842], [1.897, 1.567, -9.815], [3.786, 0.209, -9.666], [0.126, 0.068, -9.58], [0.083, 5.365, -9.6], [3.812, 5.45, -9.478], [1.922, 6.838, -9.369], [5.776, 8.098, -7.734], [5.792, 2.684, -7.748], [3.872, 9.587, -7.735], [1.912, 2.726, -7.737], [7.684, 9.55, -7.658], [7.685, 4.057, -7.665], [3.862, 4.019, -7.648], [1.936, 8.252, -7.575], [5.768, 6.783, -5.775], [5.773, 1.38, -5.782], [1.933, 6.802, -5.74], [1.929, 1.355, -5.803], [-0.018, 0.028, -5.746], [0.008, 5.442, -5.77], [3.873, 0.013, -5.771], [3.845, 5.425, -5.767], [0.0, 9.519, -3.846], [0.0, 4.08, -3.846], [3.846, 9.519, -3.846], [3.846, 4.08, -3.846], [1.923, 2.72, -3.846], [1.923, 8.159, -3.846], [5.77, 2.72, -3.846], [5.77, 8.159, -3.846], [1.923, 1.36, -1.923], [1.923, 6.8, -1.923], [5.77, 1.36, -1.923], [5.77, 6.8, -1.923], [3.846, 5.44, -1.923], [3.846, 0.0, -1.923], [0.0, 5.44, -1.923], [0.0, 0.0, -1.923], [3.846, 4.08, 0.0], [3.846, 9.519, 0.0], [0.0, 4.08, 0.0], [0.0, 9.519, 0.0], [5.77, 8.159, 0.0], [5.77, 2.72, 0.0], [1.923, 8.159, 0.0], [1.923, 2.72, 0.0], [5.77, 6.8, 1.923], [5.77, 1.36, 1.923], [1.923, 6.8, 1.923], [1.923, 1.36, 1.923], [0.0, 0.0, 1.923], [0.0, 5.44, 1.923], [3.846, 0.0, 1.923], [3.846, 5.44, 1.923], [0.0, 9.519, 3.846], [0.0, 4.08, 3.846], [3.846, 9.519, 3.846], [3.846, 4.08, 3.846], [1.923, 2.72, 3.846], [1.923, 8.159, 3.846], [5.77, 2.72, 3.846], [5.77, 8.159, 3.846], [1.915, 1.404, 5.816], [1.914, 6.734, 5.688], [5.769, 1.405, 5.814], [5.778, 6.734, 5.689], [3.845, 5.393, 5.782], [3.841, 0.054, 5.779], [-0.001, 5.35, 5.833], [-0.006, 0.042, 5.851], [5.748, 8.277, 7.408], [1.931, 8.274, 7.408], [3.841, 4.023, 7.734], [-0.003, 3.971, 7.825], [5.748, 2.634, 7.849], [1.938, 2.63, 7.854], [3.84, 9.571, 7.722], [-0.005, 9.491, 7.775], [3.854, 1.05, 9.106], [5.728, 6.898, 9.196], [1.901, 6.897, 9.198], [3.81, 5.629, 9.436], [7.657, 5.644, 9.45], [0.009, 1.082, 10.504], [0.009, 9.648, 10.295], [3.851, 9.672, 10.602], [2.047, 2.19, 10.667], [5.667, 2.189, 10.672], [1.939, 8.174, 11.115], [5.773, 8.172, 11.115], [5.801, 4.274, 11.522], [1.937, 4.272, 11.527], [3.87, 5.637, 11.794], [0.024, 5.652, 11.8], [1.912, -0.074, 12.214], [5.795, -0.077, 12.214], [0.013, 2.727, 12.8], [3.861, 2.744, 12.85], [0.01, 8.216, 12.991], [3.861, 8.198, 13.026], [5.784, 5.572, 13.815], [1.95, 5.573, 13.817], [3.862, 0.08, 14.227], [0.008, 0.05, 14.245], [0.01, 4.096, 15.413], [3.862, 4.102, 15.434], [1.934, 1.953, 15.442], [5.784, 1.951, 15.458], [5.783, 9.052, 15.512], [1.938, 9.066, 15.47], [0.013, 6.879, 15.532], [3.868, 6.872, 15.546], [3.848, 0.075, 16.753], [0.02, 0.078, 16.755], [5.785, 5.46, 17.22], [1.938, 5.461, 17.212], [3.817, 2.782, 18.006], [0.063, 2.79, 17.997], [3.752, 8.213, 18.008], [0.13, 8.221, 18.004], [5.782, 0.035, 18.762], [1.931, 0.089, 18.807], [3.855, 5.492, 19.244], [0.017, 5.496, 19.223]]}, "structure_relaxed_in_r2scan": {"lattice_angstrom": [[7.693, 0.0, 0.0], [0.0, 10.879, 0.0], [-3.83, 1.171, 35.773]], "species": ["Zr", "Zr", "Ga", "Ga", "Ga", "Zr", "Ga", "Zr", "Ga", "Ga", "Zr", "Zr", "Si", "Si", "Zr", "Zr", "Zr", "Zr", "Zr", "Si", "Si", "Si", "Si", "Si", "Zr", "Si", "Si", "Si", "Si", "Si", "Si", "Si", "Si", "Si", "Si", "Si", "Si", "Si", "Si", "Si", "Si", "Si", "Si", "Si", "Si", "Si", "Si", "Si", "Si", "Si", "Si", "Si", "Si", "Si", "Si", "Si", "Si", "Si", "Si", "Si", "Si", "Si", "Si", "Si", "Si", "Si", "Si", "Si", "Si", "Si", "Si", "Si", "Si", "Si", "Si", "Si", "Si", "Si", "Si", "Si", "Si", "Si", "Si", "Si", "Si", "Si", "Si", "Si", "Si", "Si", "Si", "Si", "Si", "Si", "Si", "Si", "Si", "Si", "Si", "Si", "Si", "Si", "Si", "Si", "Si", "Zr", "Si", "Si", "Si", "Si", "Si", "Si", "Si", "Si", "Si", "Si", "Si", "Si", "Si", "Si", "Si", "Zr", "Zr", "Zr", "Zr", "Zr", "Zr", "Zr", "Zr", "Ga", "Ga", "Ga", "Ga", "Zr", "Zr", "Zr", "Zr", "Ga", "Ga", "Ga", "Ga", "Zr", "Zr", "Zr", "Zr", "Zr", "Zr", "Zr", "Zr", "Ga", "Ga"], "cartesian_positions_angstrom": [[1.92, 6.279, -15.418], [1.884, 2.377, -15.275], [7.674, 0.271, -15.235], [3.835, 0.29, -15.21], [7.656, 8.343, -15.163], [5.752, 6.181, -15.147], [3.864, 8.367, -15.136], [5.773, 2.398, -15.158], [3.807, 4.299, -14.007], [0.002, 4.299, -13.992], [1.89, 9.812, -13.613], [5.8, 9.761, -13.516], [1.923, 6.039, -12.808], [5.573, 1.332, -12.609], [3.128, 1.715, -12.418], [4.293, 7.03, -12.398], [7.244, 6.975, -12.389], [0.357, 1.56, -12.44], [5.781, 3.891, -11.906], [3.758, 9.811, -11.728], [0.104, 9.662, -11.676], [0.813, 4.169, -11.527], [3.165, 4.375, -11.494], [1.947, 8.07, -11.432], [5.762, 9.281, -10.039], [5.781, 6.581, -10.043], [5.807, 1.59, -9.922], [1.9, 1.506, -9.825], [3.815, 0.175, -9.651], [0.052, 0.108, -9.607], [0.09, 5.388, -9.611], [3.787, 5.456, -9.522], [1.916, 6.901, -9.437], [5.766, 8.063, -7.711], [5.782, 2.68, -7.769], [3.887, 9.567, -7.704], [1.913, 2.708, -7.771], [7.643, 9.549, -7.661], [7.686, 4.056, -7.684], [3.854, 4.031, -7.673], [1.919, 8.272, -7.595], [5.766, 6.763, -5.766], [5.767, 1.389, -5.788], [1.926, 6.811, -5.758], [1.922, 1.366, -5.812], [-0.02, 0.027, -5.753], [0.01, 5.43, -5.777], [3.863, 0.019, -5.769], [3.835, 5.419, -5.774], [0.0, 9.519, -3.846], [0.0, 4.08, -3.846], [3.846, 9.519, -3.846], [3.846, 4.08, -3.846], [1.923, 2.72, -3.846], [1.923, 8.159, -3.846], [5.77, 2.72, -3.846], [5.77, 8.159, -3.846], [1.923, 1.36, -1.923], [1.923, 6.8, -1.923], [5.77, 1.36, -1.923], [5.77, 6.8, -1.923], [3.846, 5.44, -1.923], [3.846, 0.0, -1.923], [0.0, 5.44, -1.923], [0.0, 0.0, -1.923], [3.846, 4.08, 0.0], [3.846, 9.519, 0.0], [0.0, 4.08, 0.0], [0.0, 9.519, 0.0], [5.77, 8.159, 0.0], [5.77, 2.72, 0.0], [1.923, 8.159, 0.0], [1.923, 2.72, 0.0], [5.77, 6.8, 1.923], [5.77, 1.36, 1.923], [1.923, 6.8, 1.923], [1.923, 1.36, 1.923], [0.0, 0.0, 1.923], [0.0, 5.44, 1.923], [3.846, 0.0, 1.923], [3.846, 5.44, 1.923], [0.0, 9.519, 3.846], [0.0, 4.08, 3.846], [3.846, 9.519, 3.846], [3.846, 4.08, 3.846], [1.923, 2.72, 3.846], [1.923, 8.159, 3.846], [5.77, 2.72, 3.846], [5.77, 8.159, 3.846], [1.916, 1.4, 5.804], [1.912, 6.746, 5.707], [5.778, 1.4, 5.805], [5.784, 6.746, 5.708], [3.848, 5.403, 5.792], [3.847, 0.055, 5.756], [0.001, 5.347, 5.841], [0.001, 0.032, 5.864], [5.764, 8.283, 7.443], [1.932, 8.282, 7.442], [3.847, 4.021, 7.739], [0.003, 3.943, 7.826], [5.743, 2.606, 7.864], [1.954, 2.602, 7.863], [3.848, 9.587, 7.704], [0.003, 9.529, 7.832], [3.849, 1.041, 9.137], [5.758, 6.884, 9.221], [1.94, 6.887, 9.222], [3.847, 5.6, 9.472], [7.696, 5.616, 9.465], [0.006, 1.053, 10.544], [0.002, 9.614, 10.346], [3.847, 9.656, 10.657], [2.021, 2.171, 10.706], [5.685, 2.172, 10.697], [1.935, 8.144, 11.158], [5.767, 8.146, 11.154], [5.787, 4.221, 11.6], [1.912, 4.215, 11.62], [3.848, 5.638, 11.854], [0.006, 5.675, 11.84], [1.896, -0.098, 12.243], [5.797, -0.097, 12.231], [-0.002, 2.714, 12.88], [3.854, 2.658, 12.822], [0.001, 8.21, 13.049], [3.856, 8.184, 13.068], [5.778, 5.574, 13.848], [1.921, 5.584, 13.859], [3.861, 0.047, 14.256], [-0.013, 0.046, 14.269], [0.004, 4.098, 15.463], [3.85, 4.093, 15.448], [1.914, 1.959, 15.457], [5.781, 1.976, 15.486], [5.775, 9.019, 15.558], [1.919, 9.041, 15.502], [-0.012, 6.883, 15.598], [3.865, 6.873, 15.595], [3.852, 0.062, 16.78], [0.004, 0.066, 16.787], [5.777, 5.423, 17.236], [1.93, 5.421, 17.228], [3.775, 2.772, 18.02], [0.084, 2.779, 18.047], [3.692, 8.202, 18.072], [0.166, 8.214, 18.089], [5.779, -0.057, 18.812], [1.918, 0.074, 18.82], [3.85, 5.482, 19.257], [0.007, 5.482, 19.252]]}}, {"contact_face": "(100)", "contact_strains_percent": [4.9, -2.1], "area_angstrom2": 83.7, "formula": "Ga20Si105Zr37", "electron_barrier_eV": 0.33, "hole_barrier_eV": 0.79, "interface_energy_J_per_m2": 0.47, "rough_electron_barriers_at_the_semiconductors_upper_and_lower_faces_from_the_field_in_its_middle_eV": [0.55, 0.11], "depth_of_the_deepest_atom_whose_bonding_differs_from_the_bulks_angstrom": 5.8, "k_mesh": [4, 4, 1], "largest_force_eV_per_angstrom": 0.142, "relaxation_settled": true, "thickest_mixed_layer_angstrom": 2.3, "contact_atoms": 57, "contact_atoms_over_3.6_angstrom_from_the_semiconductors": 31, "structure_from_the_learned_potential": {"lattice_angstrom": [[7.693, 0.0, 0.0], [0.0, 10.879, 0.0], [-0.068, -4.532, 38.227]], "species": ["Ga", "Ga", "Ga", "Zr", "Zr", "Zr", "Zr", "Zr", "Zr", "Ga", "Si", "Ga", "Si", "Zr", "Zr", "Si", "Si", "Si", "Si", "Si", "Si", "Si", "Zr", "Si", "Si", "Si", "Si", "Si", "Si", "Si", "Si", "Si", "Si", "Si", "Si", "Si", "Si", "Si", "Si", "Si", "Si", "Si", "Si", "Si", "Si", "Si", "Si", "Si", "Si", "Si", "Si", "Si", "Si", "Si", "Si", "Si", "Si", "Si", "Si", "Si", "Si", "Si", "Si", "Si", "Si", "Si", "Si", "Si", "Si", "Si", "Si", "Si", "Si", "Si", "Si", "Si", "Si", "Si", "Si", "Si", "Si", "Si", "Si", "Si", "Si", "Si", "Si", "Si", "Si", "Si", "Si", "Si", "Si", "Si", "Si", "Si", "Si", "Si", "Si", "Si", "Si", "Si", "Si", "Si", "Si", "Si", "Si", "Si", "Si", "Si", "Zr", "Si", "Si", "Si", "Si", "Si", "Si", "Si", "Si", "Zr", "Si", "Zr", "Zr", "Zr", "Zr", "Zr", "Ga", "Ga", "Ga", "Zr", "Zr", "Zr", "Ga", "Ga", "Ga", "Zr", "Zr", "Zr", "Zr", "Zr", "Zr", "Ga", "Ga", "Ga", "Zr", "Zr", "Zr", "Ga", "Ga", "Ga", "Zr", "Zr", "Zr", "Zr", "Zr", "Zr", "Ga", "Ga", "Ga", "Zr", "Zr", "Zr"], "cartesian_positions_angstrom": [[6.688, 8.322, -15.443], [6.51, 4.594, -15.067], [6.444, 0.831, -15.01], [4.445, 6.524, -14.866], [4.186, 9.945, -14.616], [4.371, 2.824, -14.293], [0.405, 6.439, -13.877], [0.206, 2.716, -13.615], [0.482, 9.967, -13.652], [2.618, 8.0, -13.539], [2.473, 1.062, -13.381], [2.801, 5.034, -13.271], [5.981, 8.134, -13.148], [5.808, 5.386, -12.13], [5.501, 0.137, -12.105], [2.742, 10.062, -12.027], [0.804, 4.656, -11.794], [5.914, 2.732, -11.704], [1.915, 2.485, -11.503], [1.261, 7.886, -11.577], [3.818, 3.794, -11.353], [7.061, 9.124, -11.06], [4.261, 8.154, -11.141], [3.815, 10.794, -9.724], [3.98, 5.484, -9.672], [5.692, 1.438, -9.638], [6.022, 6.85, -9.625], [0.182, 5.408, -9.667], [1.838, 1.219, -9.561], [2.04, 6.877, -9.575], [7.532, -0.009, -9.528], [3.893, 9.5, -7.737], [3.833, 4.128, -7.711], [1.935, 2.696, -7.713], [5.798, 8.109, -7.646], [0.023, 4.063, -7.736], [5.74, 2.773, -7.714], [7.661, 9.519, -7.625], [1.934, 8.212, -7.662], [5.765, 6.763, -5.741], [5.773, 1.38, -5.788], [1.916, 6.809, -5.77], [1.95, 1.362, -5.771], [0.006, 0.027, -5.742], [0.004, 5.424, -5.79], [3.872, -0.002, -5.792], [3.827, 5.442, -5.763], [0.0, 9.519, -3.846], [0.0, 4.08, -3.846], [3.846, 9.519, -3.846], [3.846, 4.08, -3.846], [1.923, 2.72, -3.846], [1.923, 8.159, -3.846], [5.77, 2.72, -3.846], [5.77, 8.159, -3.846], [1.923, 1.36, -1.923], [1.923, 6.8, -1.923], [5.77, 1.36, -1.923], [5.77, 6.8, -1.923], [3.846, 5.44, -1.923], [3.846, 0.0, -1.923], [0.0, 5.44, -1.923], [0.0, 0.0, -1.923], [3.846, 4.08, 0.0], [3.846, 9.519, 0.0], [0.0, 4.08, 0.0], [0.0, 9.519, 0.0], [5.77, 8.159, 0.0], [5.77, 2.72, 0.0], [1.923, 8.159, 0.0], [1.923, 2.72, 0.0], [5.77, 6.8, 1.923], [5.77, 1.36, 1.923], [1.923, 6.8, 1.923], [1.923, 1.36, 1.923], [0.0, 0.0, 1.923], [0.0, 5.44, 1.923], [3.846, 0.0, 1.923], [3.846, 5.44, 1.923], [0.0, 9.519, 3.846], [0.0, 4.08, 3.846], [3.846, 9.519, 3.846], [3.846, 4.08, 3.846], [1.923, 2.72, 3.846], [1.923, 8.159, 3.846], [5.77, 2.72, 3.846], [5.77, 8.159, 3.846], [1.905, 1.34, 5.765], [1.918, 6.865, 5.857], [5.756, 1.306, 5.728], [5.785, 6.79, 5.748], [3.841, 5.482, 5.784], [3.8, -0.036, 5.788], [0.031, 5.471, 5.7], [0.003, -0.058, 5.865], [0.021, 4.051, 7.53], [5.764, 2.732, 7.577], [1.973, 2.74, 7.632], [5.727, 8.138, 7.673], [3.84, 4.112, 7.704], [3.78, 9.441, 7.718], [1.827, 8.129, 7.938], [5.462, 0.24, 8.276], [-0.108, 9.581, 7.967], [7.585, 5.53, 9.306], [5.637, 6.786, 9.554], [2.531, 1.685, 9.641], [3.814, 5.344, 9.763], [1.8, 6.748, 9.932], [3.568, 10.51, 9.954], [5.403, 1.944, 10.171], [7.168, 10.601, 10.234], [0.497, 1.865, 10.855], [7.061, 4.047, 10.966], [4.907, 3.951, 11.789], [5.243, 10.815, 11.845], [5.318, 7.386, 11.806], [0.943, 7.359, 12.163], [0.999, 10.802, 12.252], [3.002, 1.886, 12.451], [1.084, 3.794, 12.489], [3.122, 9.091, 12.393], [3.038, 5.648, 12.506], [6.896, 1.853, 13.405], [6.852, 5.495, 13.414], [6.868, 9.137, 13.345], [4.504, 3.704, 14.173], [4.468, 10.945, 14.142], [4.537, 7.335, 14.151], [1.67, 7.358, 14.844], [1.656, 10.929, 14.888], [1.687, 3.661, 15.006], [6.485, 10.946, 15.717], [6.503, 3.695, 15.753], [6.514, 7.312, 15.726], [4.151, 5.521, 16.26], [4.179, 9.142, 16.223], [4.176, 1.862, 16.244], [0.361, 5.51, 17.253], [0.342, 9.146, 17.184], [0.333, 1.848, 17.253], [2.588, 7.364, 17.63], [2.6, 10.936, 17.669], [2.63, 3.667, 17.7], [5.542, 7.406, 18.547], [5.55, 10.869, 18.559], [5.55, 3.689, 18.521], [0.778, 7.415, 19.433], [0.78, 10.863, 19.487], [0.754, 3.671, 19.433], [3.019, 5.564, 19.825], [3.063, 9.119, 19.878], [3.066, 1.83, 19.909], [6.915, 5.613, 20.782], [6.888, 9.085, 21.039], [6.904, 1.791, 20.878], [4.56, 7.336, 21.416], [4.61, 10.849, 21.383], [4.628, 3.776, 21.207], [1.662, 7.37, 22.237], [1.742, 10.803, 22.27], [1.724, 3.745, 22.1]]}, "structure_relaxed_in_r2scan": {"lattice_angstrom": [[7.693, 0.0, 0.0], [0.0, 10.879, 0.0], [-0.05, -4.509, 38.162]], "species": ["Ga", "Ga", "Ga", "Zr", "Zr", "Zr", "Zr", "Zr", "Zr", "Ga", "Si", "Ga", "Si", "Zr", "Zr", "Si", "Si", "Si", "Si", "Si", "Si", "Si", "Zr", "Si", "Si", "Si", "Si", "Si", "Si", "Si", "Si", "Si", "Si", "Si", "Si", "Si", "Si", "Si", "Si", "Si", "Si", "Si", "Si", "Si", "Si", "Si", "Si", "Si", "Si", "Si", "Si", "Si", "Si", "Si", "Si", "Si", "Si", "Si", "Si", "Si", "Si", "Si", "Si", "Si", "Si", "Si", "Si", "Si", "Si", "Si", "Si", "Si", "Si", "Si", "Si", "Si", "Si", "Si", "Si", "Si", "Si", "Si", "Si", "Si", "Si", "Si", "Si", "Si", "Si", "Si", "Si", "Si", "Si", "Si", "Si", "Si", "Si", "Si", "Si", "Si", "Si", "Si", "Si", "Si", "Si", "Si", "Si", "Si", "Si", "Si", "Zr", "Si", "Si", "Si", "Si", "Si", "Si", "Si", "Si", "Zr", "Si", "Zr", "Zr", "Zr", "Zr", "Zr", "Ga", "Ga", "Ga", "Zr", "Zr", "Zr", "Ga", "Ga", "Ga", "Zr", "Zr", "Zr", "Zr", "Zr", "Zr", "Ga", "Ga", "Ga", "Zr", "Zr", "Zr", "Ga", "Ga", "Ga", "Zr", "Zr", "Zr", "Zr", "Zr", "Zr", "Ga", "Ga", "Ga", "Zr", "Zr", "Zr"], "cartesian_positions_angstrom": [[6.698, 8.322, -15.397], [6.523, 4.587, -15.077], [6.474, 0.823, -14.97], [4.439, 6.502, -14.864], [4.182, 9.957, -14.584], [4.368, 2.779, -14.352], [0.402, 6.456, -13.843], [0.245, 2.735, -13.63], [0.503, 9.926, -13.565], [2.674, 7.948, -13.472], [2.473, 1.063, -13.37], [2.79, 4.956, -13.307], [5.911, 8.118, -13.13], [5.784, 5.355, -12.098], [5.551, 0.113, -12.08], [2.812, 10.082, -12.025], [0.783, 4.707, -11.792], [5.974, 2.718, -11.716], [1.879, 2.524, -11.456], [1.218, 7.82, -11.564], [3.828, 3.74, -11.375], [6.976, 9.013, -10.989], [4.205, 8.113, -11.059], [3.792, 10.798, -9.775], [3.998, 5.488, -9.727], [5.674, 1.46, -9.659], [6.107, 6.928, -9.64], [0.154, 5.347, -9.645], [1.817, 1.216, -9.551], [2.013, 6.825, -9.558], [7.501, -0.007, -9.57], [3.875, 9.495, -7.769], [3.841, 4.154, -7.749], [1.941, 2.699, -7.722], [5.792, 8.114, -7.638], [0.004, 4.032, -7.712], [5.72, 2.753, -7.709], [7.65, 9.538, -7.646], [1.918, 8.203, -7.671], [5.762, 6.762, -5.737], [5.764, 1.372, -5.786], [1.908, 6.809, -5.769], [1.955, 1.369, -5.776], [0.011, 0.029, -5.752], [-0.0, 5.419, -5.79], [3.866, -0.016, -5.806], [3.822, 5.441, -5.774], [0.0, 9.519, -3.846], [0.0, 4.08, -3.846], [3.846, 9.519, -3.846], [3.846, 4.08, -3.846], [1.923, 2.72, -3.846], [1.923, 8.159, -3.846], [5.77, 2.72, -3.846], [5.77, 8.159, -3.846], [1.923, 1.36, -1.923], [1.923, 6.8, -1.923], [5.77, 1.36, -1.923], [5.77, 6.8, -1.923], [3.846, 5.44, -1.923], [3.846, 0.0, -1.923], [0.0, 5.44, -1.923], [0.0, 0.0, -1.923], [3.846, 4.08, 0.0], [3.846, 9.519, 0.0], [0.0, 4.08, 0.0], [0.0, 9.519, 0.0], [5.77, 8.159, 0.0], [5.77, 2.72, 0.0], [1.923, 8.159, 0.0], [1.923, 2.72, 0.0], [5.77, 6.8, 1.923], [5.77, 1.36, 1.923], [1.923, 6.8, 1.923], [1.923, 1.36, 1.923], [0.0, 0.0, 1.923], [0.0, 5.44, 1.923], [3.846, 0.0, 1.923], [3.846, 5.44, 1.923], [0.0, 9.519, 3.846], [0.0, 4.08, 3.846], [3.846, 9.519, 3.846], [3.846, 4.08, 3.846], [1.923, 2.72, 3.846], [1.923, 8.159, 3.846], [5.77, 2.72, 3.846], [5.77, 8.159, 3.846], [1.896, 1.338, 5.768], [1.908, 6.857, 5.842], [5.756, 1.317, 5.763], [5.785, 6.787, 5.747], [3.834, 5.497, 5.764], [3.799, -0.033, 5.774], [0.031, 5.46, 5.704], [-0.004, -0.065, 5.863], [0.018, 4.069, 7.558], [5.748, 2.764, 7.634], [1.974, 2.743, 7.645], [5.699, 8.135, 7.658], [3.824, 4.141, 7.687], [3.765, 9.451, 7.705], [1.829, 8.113, 7.912], [5.438, 0.308, 8.275], [-0.122, 9.551, 7.952], [7.625, 5.588, 9.32], [5.632, 6.787, 9.546], [2.543, 1.718, 9.672], [3.841, 5.306, 9.776], [1.853, 6.792, 9.972], [3.528, 10.518, 9.945], [5.405, 1.914, 10.23], [7.237, 10.628, 10.225], [0.494, 1.884, 10.88], [7.089, 4.049, 10.924], [4.966, 3.978, 11.805], [5.337, 10.763, 11.842], [5.332, 7.445, 11.792], [0.91, 7.344, 12.191], [0.992, 10.835, 12.254], [2.986, 1.911, 12.453], [1.105, 3.83, 12.461], [3.106, 9.099, 12.408], [3.059, 5.684, 12.492], [6.94, 1.884, 13.442], [6.855, 5.505, 13.431], [6.898, 9.14, 13.413], [4.507, 3.737, 14.16], [4.511, 10.971, 14.115], [4.576, 7.349, 14.151], [1.702, 7.347, 14.851], [1.686, 10.924, 14.887], [1.711, 3.737, 14.992], [6.508, 10.967, 15.712], [6.524, 3.712, 15.743], [6.538, 7.322, 15.738], [4.201, 5.53, 16.249], [4.204, 9.172, 16.203], [4.184, 1.892, 16.208], [0.353, 5.512, 17.255], [0.36, 9.175, 17.184], [0.365, 1.875, 17.224], [2.612, 7.364, 17.605], [2.629, 10.956, 17.646], [2.654, 3.695, 17.685], [5.547, 7.406, 18.54], [5.566, 10.925, 18.525], [5.568, 3.668, 18.487], [0.777, 7.409, 19.388], [0.78, 10.897, 19.455], [0.777, 3.685, 19.426], [3.017, 5.585, 19.811], [3.064, 9.132, 19.85], [3.082, 1.841, 19.874], [6.92, 5.634, 20.767], [6.905, 9.08, 20.98], [6.91, 1.826, 20.842], [4.563, 7.341, 21.396], [4.62, 10.855, 21.328], [4.631, 3.798, 21.182], [1.677, 7.34, 22.202], [1.728, 10.846, 22.206], [1.745, 3.78, 22.098]]}}], "notes_on_the_results": {"notes": ["in all of its cells the two crystals have mixed, so the interface isn't abrupt: the barrier there is that of the mixed layer found, and not of the contact's own crystal and face, and the interface energy includes the heat of that reaction, as far as this thin cell and short search let it go", "the search could add or remove atoms at the chemical potentials given, as if from a reservoir, and the interface energy includes what that gained; had the two crystals been their only source, with pure elements left over, the same cells would give 0.75 J/m², or less if those elements reacted in turn"]}, "run_times": ["structure search with the learned potential PET-MAD, 2 runs (151 to 162 atoms): 753 to 769 s each on 16 vCPUs (AMD EPYC).", "r²SCAN relaxation in our DFT code, 2 runs (151 to 162 atoms): 222 to 430 s each on 16 vCPUs (Intel Xeon).", "r²SCAN single point in our DFT code (151 atoms): 1,020 s on 16 vCPUs (Intel Xeon).", "r²SCAN single point in our DFT code (162 atoms): 190 s on 16 vCPUs (AMD EPYC)."]}